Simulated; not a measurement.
{"formula": "Ti4VIr3", "space_group": "Pmmm", "property": "optical response and colour of a metal", "method": {"name": "r²SCAN", "program": "dft", "known_error": "In our tests on 21 metals, its reflectance near 633 nm missed the measured one by 4 percentage points in the median, but by 19 to 28 in copper, TiN and AuAl₂, and in an earlier test by 38 in VN."}, "notes": ["The spectrum is that of independent particles, without local fields or spin–orbit coupling. The free electrons' damping isn't calculated, but taken as 0.1 eV. The transitions between bands are smeared by 0.1 eV, and their lifetimes, which would smooth peaks and dips, are left out.", "A reflectance is a flat surface's at normal incidence, and the colour is that of its mirror reflection in daylight. They and ε are means over polarisations. The film is free-standing and has that mean ε, and the sunlight is AM1.5G. The sphere is far smaller than the wavelength, and a value for a range is a mean over photon energy. The dip is the lowest clear local minimum from 390 to 750 nm, and its place is only rough.", "These are the figures of the magnetic order that is given, and can change much with that order. The plasma energy and colour can be far off if the moments are false.", "The lowest plasmon is taken as the first energy at which ε₁ rises through zero with an ε₂ under 2, or under 5 if that zero is sharp. The strongest peak of energy loss can lie far higher. Over 8 eV ε₁ often grazes zero, so the plasmon can be many eV wide, and another zero could have counted. Its energy hasn't been tested against measurement.", "The remaining notes are on the crystal's structure and ground state.", "r²SCAN can give a metal moments that are too large, or that the real one lacks, and can choose the wrong order."], "caution": "The crystal's structure or ground state is in some doubt; see the notes after the results.", "values": {"unscreened_plasma_energy_of_free_electrons_eV": 3.32, "least_unscreened_plasma_energy_over_polarisations_eV": 2.5, "polarisation_of_plasmon_and_onset": "along a", "lowest_plasmon_eV": 13.06, "interband_onset_eV": null, "reflectance_percent": {"450 nm": 51, "550 nm": 59, "633 nm": 61, "650 nm": 60}, "permittivity_at_633_nm": {"ε1": 2.6, "ε2": 33}, "dip_in_reflectance": {"wavelength_nm": 420, "reflectance_percent": 49}, "interband_ε2": {"0.5 eV": 59, "0.75 eV": 47, "1 eV": 43, "1.25 eV": 39, "1.5 eV": 38, "2 eV": 33, "3 eV": 19, "5 eV": 14}, "colour_CIELAB": {"L*": 81, "a*": -1, "b*": 7, "C*": 7}, "sunlight_absorbed_by_an_opaque_piece_percent": 40, "daylight_through_a_10_nm_film_percent": 16, "width_of_hyperbolic_range_eV": 0.0, "absorption_of_a_small_sphere_in_water_um2_per_um3": {"400 to 700 nm": 11, "700 to 1350 nm": 3.3}, "mean_interband_ε2_from_800_to_2500_nm": 44}, "structure": {"cell": {"a": 3.084, "b": 4.386, "c": 8.708}, "sites": [["Ti", "1a", 0, 0, 0], ["Ti", "1c", 0, 0, 0.5], ["Ti", "2r", 0, 0.5, 0.2425], ["V", "1f", 0.5, 0.5, 0], ["Ir", "1h", 0.5, 0.5, 0.5], ["Ir", "2s", 0.5, 0, 0.2526]], "relaxed_in": "r²SCAN", "starting_structure": "a calculated one from the Alexandria database"}, "ground_state": {"method": "r²SCAN", "program": "dft", "energy_above_hull_meV_per_atom": 42, "magnetic_order": "ferromagnetic", "kind_of_order_is_decided_in_this_method": false}, "notes_on_the_results": {"notes": ["The free electrons' plasma energy is 3.32 eV (4.2 along a, 3.0 along b and 2.5 along c). The plasmon is given for light polarised along a, where the crystal conducts best. That polarisation's ε₁ first rises through zero at 0.89 eV, but with an ε₂ of 45 that is too damped to count as a plasmon. The lowest zero that is sharp, or has little loss, is the plasmon at 13.06 eV.", "Up to 8 eV, the mean ε₂ of the transitions between bands has a local peak of 22 at 3.6 eV. For light polarised along a, the ε₂ of the transitions between bands is already over 1 at 0.3 eV, the lowest energy that is looked at, so no onset is given. A clear window, in which it stays under 1 just above the plasmon, is looked for only where the plasmon lies under 5 eV.", "At 633 nm, by axis, ε is −0.62 + 30i along a, 6.8 + 35i along b and 1.6 + 36i along c. Depending on the polarisation, it reflects 60% along a, 60% along b and 62% along c, a contrast of 2 points.", "The absorption of a small sphere of it in water has no strong, clear peak between 0.5 and 5 eV, but rises to 37 μm² per μm³ by 5 eV. The sphere's plasmon needs ε₁ near −3.5 and a small ε₂.", "From 0.33 eV to 0.88 eV, ε₁ is negative for one polarisation and positive for another, and that is the widest of several such stretches. But to count as hyperbolic it has to be larger in size than ε₂ in both, and no such range is 0.05 eV wide. Within that stretch it comes nearest at 0.61 eV, where ε is −28 + 62i along a, 9.3 + 47i along b and 26 + 58i along c.", "The remaining notes are on the crystal's structure and ground state.", "Another structure of this formula, one built by analogy with a form of Ti₄MoIr₃, in space group I4/mmm, lies 37 meV per atom below the crystal.", "The magnetic order is undecided, since the lowest states are too close to rank with confidence."]}, "run_times": {"this_property": ["r²SCAN single point with independent-particle optics (8 atoms, 704 k-points, 352-point k-mesh for the optics, 136 bands, k·p interpolation between the k-points, spin-polarised): 65 s on 16 vCPUs (AMD EPYC)."]}}